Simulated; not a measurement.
{"formula": "Sr2WO5", "space_group": "C2/c", "property": "spin–orbit splittings at the band edges", "method": {"name": "r²SCAN with spin–orbit coupling", "program": "dft", "known_error": "In our tests on 11 semiconductors with no atom heavier than tellurium, r²SCAN's split-off energies were typically 5% under the measured ones (in Carrier and Wei, arXiv:cond-mat/0403409), while its gaps are usually too narrow, and its spin splittings have had only one test against measurement (Sakano et al., arXiv:1205.3005)."}, "notes": ["The bands, and so the gap, were made self-consistent with spin–orbit coupling, with no atom moved.", "The crystal has an inversion, which with time reversal keeps every level twofold, so no band's spins are split.", "Coordinates of k are in the reciprocal axes of the conventional cell.", "The remaining notes are on the crystal's structure and ground state.", "The gap in r²SCAN is typically 20 to 30% too narrow, by our tests."], "caution": "The crystal's structure or ground state is in some doubt; see the notes after the results.", "structure": {"cell": {"a": 11.365, "b": 5.675, "c": 7.717, "beta": 109.68}, "sites": [["Sr", "8f", 0.172, 0.474, 0.3356], ["W", "4a", 0, 0, 0], ["O", "4e", 0, 0.0697, 0.25], ["O", "8f", 0.1267, 0.2361, 0.5881], ["O", "8f", 0.129, 0.2256, 0.0394]], "relaxed_in": "r²SCAN", "starting_structure": "a calculated one from the Alexandria database"}, "values": {"r²SCAN_gap_without_the_coupling_eV": 2.86, "r²SCAN_gap_with_the_coupling_eV": 2.81, "valence_top_at": "zone-boundary point k = (1, 0, 0)", "conduction_bottom_at": "Γ", "valence_spin_splitting_meV": 0, "valence_spin_splitting_coefficient_α_eV_Å": 0, "conduction_spin_splitting_meV": 0, "conduction_spin_splitting_coefficient_α_eV_Å": 0}, "measured": ["Measured on Sr2WO5 (Pna21): band gap 4.0 eV (powder, UV-vis diffuse reflectance)."], "ground_state": {"method": "r²SCAN", "program": "dft", "energy_above_hull_meV_per_atom": 64, "magnetic_order": "none"}, "notes_on_the_results": {"notes": ["Without the coupling, neither edge is a threefold level that lies clear of the other bands, so no split-off energy is given.", "The remaining notes are on the crystal's structure and ground state.", "The crystal lies 64 meV per atom above another structure of this formula, one from our own calculations in space group C2/m.", "Another structure of this formula, one from the Materials Project in space group Pnma, lies 51 meV per atom below the crystal."]}, "run_times": {"this_property": ["r²SCAN+SOC single point with band energies (16 atoms, 45 k-points, with a search for the band edges over many further k-points): 14 s on 16 vCPUs (AMD EPYC)."]}}